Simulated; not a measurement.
{"title": "On MnCl₂(10-14), one Mn atom takes 1 H in exchange for the surface's halide", "sort": "ligand exchange", "process": "A model of a step in thermal atomic layer etching. Materials and reagents are varied systematically, so this pair needn't be a known or workable etch.", "surface": "MnCl₂(10-14). The reacting atom is one of the top Mn atoms, chosen for its low coordination. It starts with 5 Cl as neighbours, of which no Cl is terminal.", "notation": "Each energy is that of its equation's right side less the left, so it's negative where energy is released. What isn't in square brackets is a gas.", "series": [{"series": "On chlorides, heavier halides and chlorinated surfaces, a metal atom takes 1 H in exchange for the surface's halide", "what_changes": "the surface", "here": "MnCl₂(10-14)"}, {"series": "On the (10-14) face of a dichloride of the CdCl₂ type, a metal atom takes 1 H in exchange for the surface's halide", "what_changes": "the compound", "here": "MnCl₂"}, {"series": "On MnCl₂(10-14), one Mn atom takes 1 of an anionic ligand in exchange for the surface's halide", "what_changes": "the ligand", "here": "H"}, {"series": "On MnCl₂(10-14), one Mn atom takes one H after another", "what_changes": "their number", "here": 1}], "method": {"slab": "The slab was cut from the crystal, at r²SCAN+rVV10's lattice, as a stoichiometric and nonpolar one whose ending the learned potential PET-MAD chose. Both its sides were relaxed in r²SCAN+rVV10 before its lowest atoms were held. Its ions start in high spin, all parallel. The searches for lower electronic states keep that order, and no Hubbard U is used. For this record DFT relaxed all but the 18 held atoms of the slab's 72 (Mn₂₄Cl₄₈), in a periodic cell of 13.15 by 13.15 Å at 66° (1.58 nm²) that is 27.5 Å high.", "dft": "Plane-wave PAW DFT in our DFT code, with a cutoff of 570 eV (around which the plane waves fade out), the Γ point alone, Gaussian smearing of 0.02 eV and a dipole correction. Each gas is one molecule in a box, at the same cutoff. Structures were converged on r²SCAN+rVV10's own forces, to 0.03 eV/Å unless a doubt says otherwise, by our optimiser, in which a learned potential only chooses the next point. Each energy is then a single point with a search for lower electronic states, magnetic ones included. The values in HSE06-D3(BJ), rev-vdW-DF2, RPBE and ωB97M-V are such single points on r²SCAN+rVV10's structures, and not those methods' own minima or saddles. RPBE has no dispersion term, so can put a state that dispersion binds, as it does a large adsorbed molecule, far too high.", "search": "Each changed surface was searched with the potential PET-MAD-S 1.6, learned from r²SCAN without spin, with D3(BJ) added, in 144 to 480 relaxations from random starts, short hot dynamics, ligands placed anew and hops of anions. That potential was shown Mg in place of Mn. The lowest forms were then annealed and ranked again by a second learned potential, for further starts. Only forms in which every ligand is whole and bonded to the reacting atom, and no other metal atom has moved by over 1.6 Å, were counted. Those counts include a deeper search, from new starts and with more moves of anions, for the surface without its Mn atom and 2 Cl. The vacancy was also searched without the limit on moves, which gained 0.1 eV at most. Molecules' shapes and spins were searched with the learned potential OrbMol-v2. DFT relaxed the lowest one or few of each, and its own lowest is given. A lower form may exist.", "crystal": "The bulk crystal is MnCl₂ in the space group R-3m, relaxed in r²SCAN+rVV10, with a 7×7×7 mesh of k-points. It starts as a ferromagnet, and its largest moment in μB ends at 4.6 in HSE06-D3(BJ), 4.6 in RPBE, 4.5 in rev-vdW-DF2, 4.6 in r²SCAN+rVV10 and 4.6 in ωB97M-V."}, "known_errors": ["This sort missed our check against the temperatures at which chlorosilanes and TiCl₄ begin to etch fluoride powders, which tests only an order. Over 17 cases, the energy of an atom's whole removal from one flat face in r²SCAN+rVV10 put 28 of 38 like pairs (74%) in the measured order, where the mark was 75% and chance gives 50%. Those cases rest on seven slabs, and no other ligand or sort of surface was tested.", "A search with twice the effort and another seed led DFT to a form of one of the changed surfaces over 0.1 eV lower in 11 of 46 repeated cases (by up to 1.33 eV). Those repeats were made without any deeper search. On halides, slabs with 1.5 to 2.1 times the atoms changed 12 cases' energies by 0.076 eV on average (2.1% of their mean size), and by at most 0.22. VASP, on the same structures and where it found the same total moments, changed 26 cases' energies by 0.035 eV on average (1.3% of their mean size), and by at most 0.18. A finer k-mesh changed 24 cases' energies by 0.007 eV on average (0.2% of their mean size), and by at most 0.08.", "With two or more ligands on the atom, one search alone can miss a far lower form. ", "Molecules and crystals passed our check of the changes between like cases, against measured or tabulated enthalpies, which include the vibrations that these energies lack. r²SCAN+rVV10's mean errors, with their shares of the enthalpies' mean size, were 0.17 eV (5%) for 19 sublimations of halides, 0.10 eV (9%) for 13 gaseous dimers and adducts, 0.31 eV (33%) for 9 gas reactions that each exchange two to four F for Cl (half of it from InF₃ alone) and 0.33 eV (35%) for 4 reactions that form gaseous acetylacetonates. In the first two groups its values mostly lie above the enthalpies. On r²SCAN+rVV10's structures the four shares were 4, 8, 50 and 52% in HSE06-D3(BJ); 11, 10, 39 and 46% in rev-vdW-DF2; 43, 42, 41 and 53% in RPBE; 4, 5, 35 and 24% in ωB97M-V.", "Energies are electronic ones, extrapolated to no smearing, with no zero-point, thermal or entropy terms and no spin–orbit coupling. They hold for this slab and coverage, and the slab's size wasn't varied for this case.", "These are differences between minima. No barrier was calculated, nor any decomposition of the ligands, and each gas is the one written molecule, though some would condense or form larger ones."], "values": [{"quantity": "energy to take up the last ligand from its acid", "definition": "[the starting surface] + H₂ → [the surface with 1 H on its Mn atom and 1 Cl fewer] + HCl", "eV": {"r²SCAN+rVV10": 2.04, "HSE06-D3(BJ)": 1.96, "rev-vdW-DF2": 1.9, "RPBE": 1.55, "ωB97M-V": 1.97}, "agreement": "The 4 methods with dispersion agree on the sign, and span 0.14 eV, or 7% of r²SCAN+rVV10's value. RPBE, without dispersion, has the same sign as r²SCAN+rVV10."}, {"quantity": "energy for the atom to leave with its ligands", "definition": "[the surface with 1 H on its Mn atom and 1 Cl fewer] → [the surface without its Mn atom and 2 Cl] + MnHCl", "eV": {"r²SCAN+rVV10": 2.52, "HSE06-D3(BJ)": 2.7, "rev-vdW-DF2": 2.14, "RPBE": 1.17, "ωB97M-V": 2.75}, "agreement": "The 4 methods with dispersion agree on the sign, and span 0.61 eV, or 24% of r²SCAN+rVV10's value. RPBE, without dispersion, has the same sign as r²SCAN+rVV10."}, {"quantity": "energy for the atom to leave as its plain halide", "definition": "[the starting surface] → [the surface without its Mn atom and 2 Cl] + MnCl₂", "eV": {"r²SCAN+rVV10": 2.81, "HSE06-D3(BJ)": 3.01, "rev-vdW-DF2": 2.31, "RPBE": 1.07, "ωB97M-V": 3.09}, "agreement": "The 4 methods with dispersion agree on the sign, and span 0.78 eV, or 28% of r²SCAN+rVV10's value. RPBE, without dispersion, has the same sign as r²SCAN+rVV10."}, {"quantity": "energy of the whole removal from this site", "definition": "[the starting surface] + H₂ → [the surface without its Mn atom and 2 Cl] + MnHCl + HCl", "eV": {"r²SCAN+rVV10": 4.56, "HSE06-D3(BJ)": 4.65, "rev-vdW-DF2": 4.03, "RPBE": 2.71, "ωB97M-V": 4.72}, "agreement": "The 4 methods with dispersion agree on the sign, and span 0.69 eV, or 15% of r²SCAN+rVV10's value. RPBE, without dispersion, has the same sign as r²SCAN+rVV10."}, {"quantity": "energy of the whole removal from the bulk crystal", "definition": "[one Mn atom's share of the bulk crystal] + H₂ → MnHCl + HCl", "eV": {"r²SCAN+rVV10": 4.04, "HSE06-D3(BJ)": 4.05, "rev-vdW-DF2": 3.62, "RPBE": 2.51, "ωB97M-V": 4.1}, "agreement": "The 4 methods with dispersion agree on the sign, and span 0.48 eV, or 12% of r²SCAN+rVV10's value. RPBE, without dispersion, has the same sign as r²SCAN+rVV10."}], "states": {"about": "All of these are r²SCAN+rVV10's, unless a key names another method. An atom's number is its place in the cell, and a bonded neighbour is any atom within about 1.3 times the sum of the covalent radii. Atoms' moments are Hirshfeld's. A slab's gap and edges are those of the whole thin slab at its k-points, surface states and underside included, so they aren't the material's own. Where a molecule has no bound empty level, its LUMO is a state of its box. The dipole is the whole cell's, and is positive where its positive end is on top. Numbers differ from state to state. Positions are those of the reacting atom, its ligands and their bonded neighbours, or of the atoms around a vacancy, with the vacuum along +z.", "each": [{"state": "the starting surface", "formula": "Mn₂₄Cl₄₈", "bonded_neighbours_Å": {"Mn10": "Cl62 2.41, Cl61 2.41, Cl28 2.46, Cl59 2.59, Cl60 2.59"}, "bonds_that_tie_it_to_the_surface_Å": {"Mn10": [2.41, 2.41, 2.46, 2.59, 2.59]}, "bader_charges_e": {"Mn10": 1.41}, "moments_muB": {"cell": 120.0, "Mn10": 4.63, "sizes on the other Mn": "4.61 to 4.63"}, "gap_eV": {"r²SCAN+rVV10": 2.5, "HSE06-D3(BJ)": 4.2}, "band_edges_from_the_vacuum_eV": {"r²SCAN+rVV10": {"highest_filled": -6.2, "lowest_empty": -3.71}, "HSE06-D3(BJ)": {"highest_filled": -7.09, "lowest_empty": -2.89}}, "dipole_e_Å": 0.0, "positions_Å": "Mn10 12.88 0.41 13.81; Cl28 13.06 0.14 11.37; Cl59 15.41 -0.12 13.95; Cl60 12.34 -2.12 13.95; Cl61 13.61 2.65 14.31; Cl62 10.54 0.65 14.31"}, {"state": "the surface with 1 H on its Mn atom and 1 Cl fewer", "formula": "Mn₂₄HCl₄₇", "other_starts_relaxed_by_dft_lie_higher_by_eV": [0.0, 0.06, 1.06], "bonded_neighbours_Å": {"Mn10": "H72 1.85, Cl61 2.40, Cl28 2.45, Cl60 2.59, Cl59 2.75"}, "bonds_that_tie_it_to_the_surface_Å": {"Mn10": [2.4, 2.45, 2.59, 2.75]}, "ligands'_bonds_to_metal_atoms_Å": ["H: H72–Mn10 1.85, H72–Mn15 1.85"], "rise_from_its_starting_place_Å": -0.06, "bader_charges_e": {"Mn10": 1.36, "H72": -0.57}, "moments_muB": {"cell": 120.0, "Mn10": 4.68, "sizes on the other Mn": "4.60 to 4.68"}, "gap_eV": {"r²SCAN+rVV10": 2.24, "HSE06-D3(BJ)": 3.83}, "band_edges_from_the_vacuum_eV": {"r²SCAN+rVV10": {"highest_filled": -5.85, "lowest_empty": -3.62}, "HSE06-D3(BJ)": {"highest_filled": -6.63, "lowest_empty": -2.8}}, "dipole_e_Å": 0.07, "positions_Å": "Mn10 12.66 0.36 13.74; Mn15 9.95 -1.40 13.75; Cl28 13.04 0.10 11.34; Cl59 15.37 -0.11 13.94; Cl60 12.40 -2.20 13.95; Cl61 13.46 2.56 14.28; H72 10.83 0.21 13.98"}, {"state": "H₂", "formula": "H₂", "bonded_neighbours_Å": {"H1": "H2 0.74"}, "bader_charges_e": {"H1": 0.0, "H2": 0.0}}, {"state": "HCl", "formula": "HCl", "bonded_neighbours_Å": {"H1": "Cl2 1.28"}, "bader_charges_e": {"H1": 0.29, "Cl2": -0.29}}, {"state": "the surface without its Mn atom and 2 Cl", "formula": "Mn₂₃Cl₄₆", "bonded_neighbours_Å": {"Cl27": "Mn22 2.41, Mn23 2.41", "Cl58": "Mn21 2.30, Mn22 2.53", "Cl59": "Mn14 2.30, Mn23 2.53", "Mn22": "Cl27 2.41, Cl58 2.53, Cl52 2.53, Cl57 2.61, Cl48 2.61, Cl46 2.66", "Mn23": "Cl27 2.41, Cl59 2.53, Cl52 2.53, Cl44 2.61, Cl55 2.61, Cl50 2.66", "Mn21": "Cl58 2.30, Cl63 2.35, Cl57 2.43, Cl56 2.44", "Mn14": "Cl59 2.30, Cl60 2.35, Cl44 2.43, Cl45 2.44"}, "moments_muB": {"cell": 115.0, "sizes on the other Mn": "4.60 to 4.63"}, "gap_eV": {"r²SCAN+rVV10": 2.47, "HSE06-D3(BJ)": 4.17}, "dipole_e_Å": 0.17, "positions_Å": "Mn14 9.83 -2.12 13.86; Mn21 16.43 2.19 13.86; Mn22 15.44 -0.28 11.58; Mn23 12.49 -2.21 11.58; Cl27 13.07 0.13 11.41; Cl58 15.49 0.10 14.08; Cl59 12.12 -2.10 14.08"}, {"state": "MnHCl", "formula": "MnHCl", "bonded_neighbours_Å": {"Mn1": "H2 1.64, Cl3 2.19"}, "bader_charges_e": {"Mn1": 1.17, "H2": -0.48, "Cl3": -0.69}, "moments_muB": {"molecule": 5.0, "Mn1": 4.9, "Cl3": 0.12}, "homo_lumo_gap_eV": {"r²SCAN+rVV10": 4.12, "HSE06-D3(BJ)": 4.89}, "positions_Å": "Mn1 8.07 7.97 7.73; H2 8.41 7.81 6.14; Cl3 7.61 8.20 9.86"}, {"state": "MnCl₂", "formula": "MnCl₂", "bonded_neighbours_Å": {"Mn1": "Cl2 2.16, Cl3 2.16"}, "bader_charges_e": {"Mn1": 1.31, "Cl3": -0.66}, "moments_muB": {"molecule": 5.0, "Mn1": 4.75, "Cl2": 0.13, "Cl3": 0.13}}]}, "run_times": ["r²SCAN+rVV10 relaxation in our DFT code, with the learned potential PET-MAD choosing the steps, 7 runs (69 to 72 atoms): 179 to 787 s each on 16 vCPUs (AMD EPYC, Intel Xeon).", "r²SCAN+rVV10 single point in our DFT code, with a search for lower electronic states, 7 runs (69 to 72 atoms): 123 to 230 s each on 16 vCPUs (AMD EPYC, Intel Xeon 6975P-C).", "search for low forms with the learned potential PET-MAD and D3(BJ), 5 runs (69 to 72 atoms): 543 to 1,474 s each on 16 vCPUs (AMD EPYC, Intel Xeon).", "search for low forms with the learned potential PET-MAD and D3(BJ) (72 atoms): 858 s on 32 vCPUs (AMD EPYC).", "rev-vdW-DF2 single point in our DFT code, with a search for lower electronic states, 4 runs (69 to 72 atoms): 45 to 80 s each on 16 vCPUs (AMD EPYC, Intel Xeon 6975P-C).", "RPBE single point in our DFT code, with a search for lower electronic states, 4 runs (69 to 72 atoms): 33 to 70 s each on 16 vCPUs (AMD EPYC, Intel Xeon 6975P-C).", "HSE06-D3(BJ) single point in our DFT code, with a search for lower electronic states, 3 runs (69 to 72 atoms): 20 to 24 s each on one H200.", "ωB97M-V single point in our DFT code, with a search for lower electronic states, 2 runs (69 to 72 atoms): 53 to 66 s each on one H200.", "anneals by molecular dynamics, and relaxations with a learned potential, and not DFT, 3 runs (69 to 72 atoms): 97 to 120 s each on one shared H100.", "HSE06-D3(BJ) single point in our DFT code, with a search for lower electronic states (72 atoms): 631 s on 16 vCPUs (Intel Xeon).", "ωB97M-V single point in our DFT code, with a search for lower electronic states (72 atoms): 2,640 s on 16 vCPUs (Intel Xeon).", "search for a molecule's low forms with the learned potential OrbMol-v2, 4 runs (2 to 3 atoms): 9 to 31 s each on 8 vCPUs (AMD EPYC, Intel Xeon).", "r²SCAN+rVV10 relaxation of a molecule in our DFT code, with the learned potential OrbMol-v2 choosing the steps, 4 runs (2 to 3 atoms): 10 to 77 s each on 16 vCPUs (AMD EPYC).", "r²SCAN+rVV10 single point of a molecule in our DFT code, with a search for lower electronic states, 4 runs (2 to 3 atoms): 37 to 62 s each on 8 vCPUs (AMD EPYC).", "rev-vdW-DF2 single point of a molecule in our DFT code, with a search for lower electronic states, 4 runs (2 to 3 atoms): 16 to 73 s each on 8 vCPUs (AMD EPYC, AMD EPYC 9755).", "RPBE single point of a molecule in our DFT code, with a search for lower electronic states, 4 runs (2 to 3 atoms): 8 to 26 s each on 8 vCPUs (AMD EPYC, AMD EPYC 9755).", "HSE06-D3(BJ) single point of a molecule in our DFT code, with a search for lower electronic states, 2 runs (2 atoms): 17 to 20 s each on 8 vCPUs (AMD EPYC).", "ωB97M-V single point of a molecule in our DFT code, with a search for lower electronic states, 2 runs (2 atoms): 60 to 71 s each on 8 vCPUs (AMD EPYC).", "ωB97M-V single point in our DFT code, with a search for lower electronic states (69 atoms): 72 s on one H100.", "HSE06-D3(BJ) single point of a molecule in our DFT code, with a search for lower electronic states (3 atoms): 39 s on 16 vCPUs (Intel Xeon 6975P-C).", "ωB97M-V single point of a molecule in our DFT code, with a search for lower electronic states (3 atoms): 132 s on 16 vCPUs (Intel Xeon 6975P-C).", "HSE06-D3(BJ) single point of a molecule in our DFT code, with a search for lower electronic states (3 atoms): 15 s on one H200.", "ωB97M-V single point of a molecule in our DFT code, with a search for lower electronic states (3 atoms): 23 s on one H200.", "r²SCAN+rVV10 single point of the bulk crystal in our DFT code, with a search for lower electronic states (3 atoms): 7 s on 16 vCPUs (AMD EPYC).", "rev-vdW-DF2 single point of the bulk crystal in our DFT code, with a search for lower electronic states (3 atoms): 6 s on 16 vCPUs (AMD EPYC).", "RPBE single point of the bulk crystal in our DFT code, with a search for lower electronic states (3 atoms): 6 s on 16 vCPUs (AMD EPYC).", "HSE06-D3(BJ) single point of the bulk crystal in our DFT code, with a search for lower electronic states (3 atoms): 14 s on one H100.", "ωB97M-V single point of the bulk crystal in our DFT code, with a search for lower electronic states (3 atoms): 23 s on one H200."]}